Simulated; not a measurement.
{"step": "SiH2I2* → SiH2I* + I*", "covered_by": "Cl*, 7 in the cell, or 7.2 a nm²", "face": "CsCl-type RuSi(110)", "about": "Part of a network of reactions for the thermal atomic layer deposition of RuSi on itself. The slab was cut from the crystal at rev-vdW-DF2's lattice (a = 2.931 Å), and is 6.3 Å thick, with its lowest 50% of atoms held and Ru and Si outermost. In rev-vdW-DF2 it had the lowest surface energy of 8 endings of 5 low-index faces that aren't polar, each in its smallest cell, at chemical potentials midway between those of the film's equilibria with its two neighbouring solids. In rev-vdW-DF2's tests of this slab with Cl, CO and an adatom, a finer k-mesh than the energies' moved an energy of adsorption by up to 0.03 eV (1.5%), a wider cell (where the site was the same) by 0.02 eV (1.1%), and more held layers by 0.04 eV (2.2%), where the percentages are of those energies' mean size. The film is taken to be this form of the crystal, though it may grow in another, or be amorphous.", "method": "Plane-wave PAW DFT in our DFT code. rev-vdW-DF2 made the structures and vibrations, from starts that learned potentials proposed, and r²SCAN+rVV10, optB88-vdW and RPBE are single points on those structures. optB88-vdW is close kin to rev-vdW-DF2, so their agreement shows little. RPBE has no dispersion, so it binds large fragments too weakly, to the slab and to each other. A star marks what is adsorbed. Energies are electronic, with no zero-point energy unless they say so. PET-MAD ran with D3 dispersion. The slab is Ru32Si32, with its lowest 32 atoms held, in a cell of 0.97 nm² by 22.5 Å, with a dipole correction. Its k-mesh is 2×2 shifted for structures and 3×3 for energies, which are extrapolated from a Gaussian smearing of 0.2 eV. Each energy had a search for lower electronic states. rev-vdW-DF2's also tested for a magnet, and the other methods have spin only where it found one. In a bond or a structure the slab's atoms are marked (s) and the layer's (l), and z is from the slab's highest atom under the layer alone. Atoms count as bonded within 1.22 times the sum of their covalent radii plus 0.1 Å, and hollows of different stacking aren't told apart. Wavenumbers are with the slab held still, so by the reduced mass the stretch of a bond to one of its atoms is too low, by up to about half where that atom is much the lighter. The layer is held still too, so the stretch of a heavy atom's bond to one of its light atoms can be several times too low. The layer's copies are spectators, and whatever the equation names is added to them. Every structure has that same count, which stay whole on the slab but are arranged anew, and its energy is taken against the layer alone, as its own search arranged it, which needn't be the lowest way. What is added can squeeze the spectators into the rest of a small cell, which can cost more than on a wide face at this coverage. Only a metal atom that is added, bare or in a complex, may bond to spectators, and not if one of its ligands is their like. Any other bond to one counts as another species, and so as another step. Whether such a layer would form, or last at a process's temperature, isn't tested here. Each reactant and product is at its lowest found, in a cell of its own with the whole layer. But SiH2I2* was sought by landing the free molecule, so a lower form may lie behind a barrier. A path may pass through such a form, and the values still count from the given one.", "the_layer_alone_in_rev-vdW-DF2": {"copies_by_their_bonds": {"Cl to 1 Ru and 1 Si": 4, "Cl to 1 Ru": 1, "Cl to 2 Ru and 1 Si": 1, "Cl to 1 Si": 1}}, "search": "The learned potential PET-MAD began 18 scans and 40 guesses with the bonds half made, tried tops in 32 further arrangements of the spectators, and refined the lowest. DFT tried 1 of its lowest paths, and a lower one may exist. Moves between sites, of the spectators too, are taken to be faster than the step.", "known_errors": ["Against 15 barriers of small molecules on Ru, Rh, Ir and NiAl, derived from measurements (three are those of functionals that match molecular beams, one of them RPBE), the mean absolute error was 0.41 eV (46% of the mean size) in rev-vdW-DF2, 0.50 (55%) in r²SCAN+rVV10, 0.35 (39%) in optB88-vdW and 0.16 (18%) in RPBE. On average rev-vdW-DF2 put the 7 from the gas 0.56 eV (77%) too low, the 5 splittings on the surface 0.29 eV (31%) too low and the 3 recombinations 0.28 eV (22%) too high. In rev-vdW-DF2, 29 differences between them of over 0.2 eV (0.87 on average) were 58% off, and 86% had the right sign. So rev-vdW-DF2 missed our pass mark (0.2 eV and 25%, with differences under 50% off and 85% right in sign). RPBE met it. Trends between faces are barely tested. No measured case had a halogen, a precursor or a large ligand, or was on Mo or a silicide.", "That check is of clean faces. Among spectators only two values were checked, water's binding among O on Ru and CO's barrier to burning among O on Rh (with 0.44 of a layer, against the measured 0.5), and the mean absolute error was 0.18 eV (20% of the mean size) in rev-vdW-DF2, 0.33 (37%) in r²SCAN+rVV10, 0.18 (21%) in optB88-vdW and 0.27 (30%) in RPBE. These are too few for a pass.", "A lower arrangement may exist. A fragment that is no step's reactant has seldom had such a start.", "It found one for 1 of the 2 that had none.", "In 14 random cases with no spin in the narrower cells, VASP's r²SCAN+rVV10 gave the saddles' heights over their two ends within 0.008 eV of this program's on average (1.0% of their mean size), and 0.04 eV at worst."], "outcome": "On the lowest proposed path DFT couldn't converge this step's saddle, so the barrier is only an estimate, which may be too high or too low. The top is no stationary point: DFT relaxed it with its reacting coordinates held where PET-MAD's path was highest, and with springs on any other bond within the adsorbate that was about to part. ", "reaction_energy_eV": {"covered": {"rev-vdW-DF2": -0.55, "r²SCAN+rVV10": -0.47, "optB88-vdW": -0.45, "RPBE": 0.04, "range": "0.59 eV, 156% of their mean size (0.10 eV without RPBE)", "signs": "differ, but only by RPBE's"}, "clean": {"rev-vdW-DF2": -0.68, "r²SCAN+rVV10": -0.62, "optB88-vdW": -0.76, "RPBE": -0.48}}, "in_rev-vdW-DF2": {"apart": {"SiH2I2*": "I to 1 Ru", "I*": "I to 1 Ru", "SiH2I*": "Si to 2 Ru and 1 Si; H to 1 Ru"}, "at_the_top": {"bonds_to_the_slab_Å": {"Si2–Ru(s)": [2.32, 2.33], "Si2–Si(s)": [2.89], "H3–Ru(s)": [1.68], "H4–Ru(s)": [1.71], "I5–Si(s)": [2.83, 3.12], "I5–Ru(s)": [2.88]}, "own_bonds_Å": {"I1–Si2": 2.41, "Si2–H3": 1.77, "Si2–H4": 1.71}, "bader_charge_e": 0.35, "bader_charges_e": {"I1": -0.36, "Si2": 1.5, "H3": -0.24, "H4": -0.34, "I5": -0.2}, "work_function_eV": {"the_layer_alone": 5.92, "with_it": 5.53}, "wavenumbers_cm-1": "36i 42 46 69 83 102 116 255 379 469 482 837 1003 1650 1755", "to_the_nearest_spectators_Å": ["H3–Cl(l) 2.64", "Si2–Cl(l) 3.18", "I5–Cl(l) 3.40"]}}, "notes": ["SiH2I2* is bound differently on the clean face (Si to 2 Ru; H to 1 Ru (×2)), so the two faces' values are of unlike states.", "The clean face's top is no saddle.", "In RPBE the reactant lies above the free molecule at this structure, so barriers and rates from that state mean little there."], "doubts": ["The barrier to getting through the layer from the gas has no estimate here, and may be what limits this step.", "Some of these results are doubtful; see the notes after them."], "notes_on_the_results": {"doubts": ["In rev-vdW-DF2 2 of 6 starts of SiH2I2* didn't stay as they were. The lowest of those became SiHI2* + H*, 0.04 eV above the given state, which may be short-lived.", "On PET-MAD 80 of 112 starts of SiH2I2* on the clean face broke up, so it may split as it lands. Its state is only the lowest that stayed whole.", "SiH2I*, with the layer, moves an atom of the slab by about 0.76 Å, so it doesn't simply lie on the face as that was cut.", "The top, with the layer, moves an atom of the slab by about 0.89 Å, so it doesn't simply lie on the face as that was cut."]}, "run_times": ["a search for a fragment's layers with the learned potential PET-MAD (80 atoms): 1,948 s on 16 vCPUs (AMD EPYC).", "anneals by molecular dynamics, and relaxations with a learned potential, and not DFT (71 atoms): 162 s on one shared H100.", "relaxations with a learned potential, and not DFT (71 atoms): 2 s on one shared H100.", "rev-vdW-DF2 relaxation of a slab in our DFT code, 5 runs (71 atoms): 51 to 154 s each on 16 vCPUs (AMD EPYC, Intel Xeon).", "rev-vdW-DF2 single point on a slab in our DFT code, with a search for lower electronic states, 3 runs (71 to 76 atoms): 15 to 278 s each on 16 vCPUs (AMD EPYC, Intel Xeon).", "a search for a fragment's poses with the learned potential PET-MAD (69 atoms): 579 s on 16 vCPUs (Intel Xeon).", "a search for a step's saddles with the learned potential PET-MAD, 2 runs (69 to 76 atoms): 788 to 1,098 s each on 16 vCPUs (AMD EPYC, Intel Xeon).", "a search for a fragment's poses among spectators with the learned potential PET-MAD (76 atoms): 934 s on 16 vCPUs (Intel Xeon).", "rev-vdW-DF2 search for a saddle and its ends in our DFT code, with the learned potential PET-MAD choosing the steps (76 atoms): 1,648 s on 16 vCPUs (Intel Xeon).", "r²SCAN+rVV10 single point on a slab in our DFT code, with a search for lower electronic states, 2 runs (71 to 76 atoms): 106 to 148 s each on 16 vCPUs (AMD EPYC, Intel Xeon).", "optB88-vdW single point on a slab in our DFT code, with a search for lower electronic states, 2 runs (71 to 76 atoms): 42 to 56 s each on 16 vCPUs (AMD EPYC, Intel Xeon).", "RPBE single point on a slab in our DFT code, with a search for lower electronic states, 2 runs (71 to 76 atoms): 25 to 32 s each on 16 vCPUs (AMD EPYC).", "rev-vdW-DF2 force constants of an adsorbate by finite differences in our DFT code (76 atoms): 359 s on 16 vCPUs (Intel Xeon)."]}